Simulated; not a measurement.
{"formula": "La4GaSb", "space_group": "C2/c", "property": "orbital make-up of the electronic states", "method": {"name": "r²SCAN, with Löwdin's projections of the states", "program": "our DFT code", "known_error": "In our tests on 61 crystals, our DFT code and VASP agreed within 0.05 eV on a centre and 1 point on a share nine times in ten, but another choice of orbitals often changes a share by 10 to 60% of itself, and typically moves a centre by 0.1 eV, or by 0.3 for an early metal's d and 0.7 for a metal's p."}, "notes": ["Our DFT code projects the states on free atoms' orbitals, made orthogonal by Löwdin's method, and our own script averages over energy, so counts and shares are approximate.", "The values leave out spin–orbit coupling."], "caution": "The crystal's structure or ground state is in some doubt; see the notes after the results.", "structure": {"cell": {"a": 9.04, "b": 14.409, "c": 6.309, "beta": 112.92}, "sites": [["La", "8f", 0.1081, 0.1848, 0.0617], ["La", "8f", 0.1907, 0.4166, 0.3418], ["Ga", "4e", 0, 1.0001, 0.25], ["Sb", "4e", 0, 0.6189, 0.25]], "relaxed_in": "r²SCAN", "starting_structure": "a calculated one from the Alexandria database"}, "values": {"filled_shells": null, "shares_at_the_fermi_level_percent": null}, "ground_state": {"method": "r²SCAN", "program": "our DFT code", "energy_above_hull_meV_per_atom": 76, "magnetic_order": "ferromagnetic", "kind_of_order_is_decided_in_this_method": false}, "notes_on_the_results": {"notes": ["A run for this analysis departs from the ground state's: a moment differs by 0.29 μB. So one of the two isn't converged, or they are in different states. For that reason its figures, which follow, don't count as the crystal's values. Filled states per atom, of the shells that this analysis covers, with their centre, and in brackets their mean energies around the 10% and the 90% mark: La 5d, 2.2 electrons at −1.36 eV (−4.61 to −0.23); La 4f, 0.1 electrons at −1.06 eV (−3.34 to −0.15); Ga 4s, 1.2 electrons at −5.81 eV (−6.65 to −3.95); Ga 4p, 2.0 electrons at −1.35 eV (−3.73 to −0.49); Sb 5s, 1.5 electrons at −9.38 eV (−9.51 to −8.95); Sb 5p, 3.6 electrons at −2.77 eV (−3.28 to −1.55). Energies are from the Fermi level, and states are counted down to −12 eV, or −17 for La 5d, Ga 4s, Ga 4p, Sb 5s and Sb 5p. A shell may have gaps between its marks, and a little weight in a distant band can pull either one far out. The d shell of La is wide enough to take in part of its neighbours' states, so its count can be too high. The f shell of La is empty in the free atom, so what is counted in it is mixed in from other states, and depends much on the projection.", "A run for this analysis departs from the ground state's: a moment differs by 0.29 μB. So one of the two isn't converged, or they are in different states. For that reason its figures, which follow, don't count as the crystal's values. States at the Fermi level, per eV and per atom of each element: La 5d 0.977, La 4f 0.103, Ga 4s 0.036, Ga 4p 0.332, Sb 5s 0.022 and Sb 5p 0.166. So the states there are 72% La 5d, 8% La 4f, 1% Ga 4s, 6% Ga 4p, 3% Sb 5p and 10% in other orbitals. The d shell of La is wide enough to take in part of its neighbours' states, so its share can be too high. The f shell of La is empty in the free atom, so its share depends much on the projection. All the states, of both spins, per eV and atom: 0.900 at the Fermi level. Below it they average 0.887 over 0.3 eV and 0.992 over 1.5 eV, and above it 1.042 and 1.269. Within 1.5 eV of the Fermi level, and averaged over about 0.1 eV, that density is highest (1.99) at the upper end of that range. It is lowest (0.72) at −0.95 eV.", "The remaining notes are on the crystal's structure and ground state.", "The magnetic order is undecided, since the lowest states are too close to rank with confidence. DFT often gives a metal weak moments that the real one lacks, so this one's may not be real."]}, "run_times": {"this_property": ["Our DFT code, r²SCAN single point with density of states, 4 runs (12 atoms, 972-point k-mesh for the density of states, spin-polarised): from 4.0 min (150 k-points) to 10 min (576 k-points) on 16 vCPUs (AMD EPYC), summing to 27 min."]}}